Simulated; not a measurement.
{"property": "core-level binding energies and their shifts (XPS)", "surface": "AlN(0001), with NH₂ on three in four of the top Al atoms and NH₃ on the rest", "species": "C4F6 (hexafluorobutadiene), after a reaction on the surface. It is split into C4HF5 (with H from the slab, bonded to the surface's N) and F (with no bond to the surface). Within the adsorbate 1 C–F bond opened. Within the slab 3 N–H bonds opened and 2 N–H bonds formed.", "structure_from": "r²SCAN+rVV10 in our DFT code relaxed it, after a search with a learned potential. That search was for the whole adsorbate and met this product on the way, so other products may lie lower, and the barrier to it wasn't calculated. In that functional it lies at -2.57 eV from the clean slab and the free adsorbate.", "series": ["Core levels of the products of the adsorption of the fluorocarbons on AlN(0001), with NH₂ on three in four of the top Al atoms and NH₃ on the rest, changing the carbon frame", "Core levels of the products of the adsorption of C4F6 on NHx-ended nitrides, changing the nitride"], "slab": "The slab was cut from the bulk crystal, with 4 bilayers, and H on three in four of the back's N atoms, which fills its bands. The lowest 2 bilayers and those H are held. The best arrangements from annealing with the learned potential PET-MAD-S were at most 0.01 eV lower in DFT. Here its cell has 60 N, 48 Al, 36 H, 6 F and 4 C in all, on 1.00 nm², which makes 1.00 of the added species per nm². The slab is undoped, so the field of the crystal's spontaneous polarisation isn't screened by carriers. Its lowest empty level lies at its back, which narrows its gap and can take an adsorbate's electron.", "definition": "A binding energy is the energy that takes one electron out of that atom's core shell, with the other electrons relaxed and the nuclei held, as in the main line of an X-ray photoelectron spectrum (XPS). It counts from the clean face's vacuum level, with the substrate's own lines held where they are on the clean face, as spectra are aligned in practice. A measured spectrum counts from the sample's Fermi level, and so lies several eV lower, so it's the distances between the lines here, the substrate's included, that compare with one. A shift is this line less the other, so that a positive one is a higher binding energy. Its initial-state part is the change in the depth of the shell's Kohn–Sham level without a hole, and its final-state part is the rest, which is negative where the hole is better screened. Satellites, multiplets and vibrations are left out.", "method": "Plane-wave PAW DFT in VASP 6.6.1, in r²SCAN, HSE06 and PBEsol, all on that one structure, with a cutoff of 450 eV, real-space projectors, Gaussian smearing of 0.05 eV, the Γ point, and the Coulomb kernel cut off across the vacuum. The PAW files are N_GW, Al_GW, H, F and C. Each energy is the difference of two self-consistent total energies, with and without the hole (ΔSCF). The hole is spherical and has no spin, and the rest of the core is frozen. The runs have no spin. The electron leaves the slab. Our own classical correction turns the thin slab, with a hole in every cell, into a thick solid with one hole. It treats the hole as a charge in a layered dielectric (after Komsa and Pasquarello, Phys. Rev. Lett. 110, 095505, 2013), whose permittivity is the slab's own answer to a field in r²SCAN. With a hole the bands' fillings are held, with few or no empty bands, so VASP's warnings of too few bands and of their order are expected. The energy is minimised until a step gains under 3 meV, or for at most 16 steps (twice, if those still gain over 30), in PBEsol from the ground state's orbitals, and then in each other functional from the last one's. That aims at the state which grows out of the ground state, though where the hole pulls an empty level down, electrons can drift into it. Charges are Bader's, from critic2, and count the hole's own. They're only a rough guide to a shift, since a hole makes its atom's basin swell, and the border between two atoms of one element moves easily. So a species' gain of Bader electrons overstates what the hole draws from the slab, most of all where its atom is bonded to the surface. A bond here is a distance within about 0.4 Å of the sum of two covalent radii.", "scale": "The calculation gives only differences, so each functional is made to match one measured line of each element, which no shift depends on: C 1s at 290.84 eV in CH4 gas (as given by Wang and Chong, 2025); F 1s at 694.31 eV in HF gas (as given by Beach, 1985); N 1s at 405.52 eV in NH3 gas (as given by Jana and Herbert, 2023); Al 2p3/2 at 72.7 eV from the Fermi level in aluminium (as given by Preobrajenski et al., 2021), with HSE06 made to match r²SCAN on AlCl3 gas instead. ", "known_errors": "Our lab check was on OH, water and small molecules on oxides, half of them on TiO₂. r²SCAN missed 14 measured shifts between two lines of one element in one sample by 0.30 eV on average, or 11% of their mean size (HSE06 by 0.31 eV and PBEsol by 0.29 eV), and by 1.1 at most, and had the right sign in 14 of the 14 of 0.2 eV or more. It missed 4 distances between lines of unlike elements by 0.34 eV on average, or 0.16% (HSE06 by 0.26 eV and PBEsol by 0.53 eV), and by 0.5 at most. That met our own marks. It had no case like this one, with such a species on this sort of substrate, so these values' errors may be larger. The scale of Al is set in a metallic crystal, and carries over to other materials less well. On such scales r²SCAN's binding energies of gases were off from measurements by -0.1 to +0.1 eV for Sn, -1.2 to -0.3 eV for Ti, -1.1 to -0.3 eV for Cr, +0.3 to +0.4 eV for Fe and +0.2 to +0.9 eV for Co (at most 0.3%), and no other element was tested. A distance between such a line and another element's has that error too, and shifts between like compounds should be surer. On the molecules by which we chose the PAW files, r²SCAN's shifts differed on average from those of all-electron PySCF, whose whole core relaxes, by 0.05 eV for C (1%; 10 molecules; 0.03 eV in the final-state part alone), 0.03 eV for F (3%; 8 molecules; 0.01 eV in the final-state part alone), 0.04 eV for N (1%; 8 molecules; 0.02 eV in the final-state part alone) and 0.15 eV for Al (6%; 6 molecules; 0.09 eV in the final-state part alone). In tests on a few insulators and semiconductors, a line moved by 0.03 eV on average and 0.16 at most with the holes twice as far apart, at the same coverage (21 holes, in PBEsol); by 0.03 eV on average and 0.10 at most with a thicker slab (9 holes, in PBEsol); by 0.01 eV on average and 0.08 at most with a finer k-mesh (15 holes, in PBEsol); by 0.03 eV on average and 0.13 at most with a cutoff of 600 eV and exact projectors (9 holes, in r²SCAN). Between our thin slabs of one compound, the distance of the substrate's own lines from each other varies by up to about 0.4 eV (0.7 in SrTiO₃). No shift of a surface species from a free molecule was checked against measurements, and such a one also has the error of the face's vacuum level. The lines are for this coverage, and include the field of the species in the other cells. In three PBEsol tests outside metals, a quarter of the coverage moved a line by 0.14 to 0.37 eV, or 14 to 27% of the species' change to the vacuum level. A line also depends on its structure: bonds 0.02 Å shorter moved one molecule's Hf 4f by 0.22 eV.", "substrate": {"about": "Its own lines are of a hole on one atom near the clean slab's middle, which is only 6 Å under its outermost atoms, moved by their initial-state shifts to the mean of that element's atoms there.", "doubt": "This polar slab has a field of its own, which tilted the inner levels by about 0.38 eV a bilayer in a PBEsol test of one ending. That lowers the top's lines against the substrate's own by roughly 0.55 eV, which isn't taken out, and can be most of a shift.", "binding_energy_eV": {"Al 2p3/2": {"r²SCAN": 77.44, "HSE06": 77.35, "PBEsol": 77.28}, "N 1s": {"r²SCAN": 400.7, "HSE06": 400.76, "PBEsol": 400.84}}, "standard_deviation_of_those_atoms'_levels_in_r²SCAN_eV": {"Al": 0.2, "N": 0.01}, "electronic_permittivity_in_the_slab's_middle_in_r²SCAN": 4.3, "change_of_the_vacuum_level_from_the_clean_face's_in_r²SCAN_eV": 1.8}, "lines": [{"line": "C 1s", "atom": "C1", "which_is": "C in C4HF5, bonded to 2 F and C, and to N of the surface", "atoms_like_it_with_itself": 1, "bond_lengths_ang": {"F": [1.39, 1.42], "C": [1.6], "surface N": [1.37]}, "height_over_the_clean_face's_outermost_heavy_atom_ang": 1.2, "binding_energy_eV": {"r²SCAN": 293.82, "HSE06": 294.08, "PBEsol": 293.69}, "shifts": [{"from": "free C4F6's C bonded to 2 F and C", "eV": {"r²SCAN": -2.27, "HSE06": -2.18, "PBEsol": -2.27}, "initial-state_part_in_r²SCAN_eV": -1.19, "final-state_part_in_r²SCAN_eV": -1.08}], "in_r²SCAN": {"bader_charge_without_and_with_the_hole_e": [1.59, 0.49], "species'_gain_of_bader_electrons_with_the_hole": 0.98, "correction_for_the_hole's_images_already_included_eV": 3.55}}, {"line": "F 1s", "atom": "F2", "which_is": "F (which has no bond to the surface)", "atoms_like_it_with_itself": 1, "hydrogen_bonds": ["accepted from N, 1.31 Å from the H", "accepted from N, 1.66 Å from the H", "accepted from N, 1.86 Å from the H"], "height_over_the_clean_face's_outermost_heavy_atom_ang": 1.8, "binding_energy_eV": {"r²SCAN": 686.31, "HSE06": 686.15, "PBEsol": 686.48}, "shifts": [{"from": "free C4F6's F bonded to C (the mean of 4 such atoms, at 694.78 eV in r²SCAN)", "eV": {"r²SCAN": -8.47, "HSE06": -8.67, "PBEsol": -8.28}, "initial-state_part_in_r²SCAN_eV": -6.69, "final-state_part_in_r²SCAN_eV": -1.78}], "in_r²SCAN": {"bader_charge_without_and_with_the_hole_e": [-0.8, -0.01], "species'_gain_of_bader_electrons_with_the_hole": 0.18, "correction_for_the_hole's_images_already_included_eV": 3.62}}, {"line": "C 1s", "atom": "C3", "which_is": "C in C4HF5, bonded to F and 2 C, and to N of the surface", "atoms_like_it_with_itself": 1, "bond_lengths_ang": {"F": [1.46], "C": [1.51, 1.6], "surface N": [1.4]}, "height_over_the_clean_face's_outermost_heavy_atom_ang": 1.3, "binding_energy_eV": {"r²SCAN": 292.26, "HSE06": 292.48, "PBEsol": 292.19}, "shifts": [{"from": "free C4F6's C bonded to 2 C and F", "eV": {"r²SCAN": -1.9, "HSE06": -1.84, "PBEsol": -1.9}, "initial-state_part_in_r²SCAN_eV": -0.41, "final-state_part_in_r²SCAN_eV": -1.49}], "in_r²SCAN": {"bader_charge_without_and_with_the_hole_e": [0.96, -0.12], "species'_gain_of_bader_electrons_with_the_hole": 0.9, "correction_for_the_hole's_images_already_included_eV": 3.58}}, {"line": "F 1s", "atom": "F4", "which_is": "F in C4HF5, bonded to C", "atoms_like_it_with_itself": 3, "bond_lengths_ang": {"C": [1.39]}, "height_over_the_clean_face's_outermost_heavy_atom_ang": 2.0, "binding_energy_eV": {"r²SCAN": 690.17, "HSE06": 690.13, "PBEsol": 690.18}, "shifts": [{"from": "free C4F6's F bonded to C (the mean of 6 such atoms, at 694.42 eV in r²SCAN, which lie from 693.71 to 694.79)", "eV": {"r²SCAN": -4.25, "HSE06": -4.34, "PBEsol": -4.23}, "initial-state_part_in_r²SCAN_eV": -2.79, "final-state_part_in_r²SCAN_eV": -1.46}], "in_r²SCAN": {"bader_charge_without_and_with_the_hole_e": [-0.66, 0.05], "species'_gain_of_bader_electrons_with_the_hole": 0.38, "range_of_the_like_atoms'_initial-state_shifts_from_this_one_eV": [-0.33, 0.02], "correction_for_the_hole's_images_already_included_eV": 3.62}}, {"line": "F 1s", "atom": "F5", "which_is": "F in C4HF5, bonded to C", "atoms_like_it_with_itself": 2, "bond_lengths_ang": {"C": [1.32]}, "height_over_the_clean_face's_outermost_heavy_atom_ang": 3.8, "binding_energy_eV": {"r²SCAN": 691.92, "HSE06": 691.91, "PBEsol": 691.94}, "shifts": [{"from": "free C4F6's F bonded to C (the mean of 4 such atoms, at 694.78 eV in r²SCAN)", "eV": {"r²SCAN": -2.86, "HSE06": -2.92, "PBEsol": -2.82}, "initial-state_part_in_r²SCAN_eV": -1.92, "final-state_part_in_r²SCAN_eV": -0.94}], "in_r²SCAN": {"bader_charge_without_and_with_the_hole_e": [-0.66, 0.07], "species'_gain_of_bader_electrons_with_the_hole": 0.23, "range_of_the_like_atoms'_initial-state_shifts_from_this_one_eV": [0.0, 0.14], "correction_for_the_hole's_images_already_included_eV": 3.99}}, {"line": "C 1s", "atom": "C6", "which_is": "C in C4HF5, bonded to 2 F and C", "atoms_like_it_with_itself": 1, "bond_lengths_ang": {"F": [1.32, 1.32], "C": [1.32]}, "height_over_the_clean_face's_outermost_heavy_atom_ang": 3.0, "binding_energy_eV": {"r²SCAN": 293.29, "HSE06": 293.43, "PBEsol": 293.19}, "shifts": [{"from": "free C4F6's C bonded to 2 F and C", "eV": {"r²SCAN": -2.8, "HSE06": -2.84, "PBEsol": -2.77}, "initial-state_part_in_r²SCAN_eV": -1.74, "final-state_part_in_r²SCAN_eV": -1.06}], "in_r²SCAN": {"bader_charge_without_and_with_the_hole_e": [0.94, 0.24], "species'_gain_of_bader_electrons_with_the_hole": 0.3, "correction_for_the_hole's_images_already_included_eV": 3.77}}, {"line": "C 1s", "atom": "C7", "which_is": "C in C4HF5, bonded to H and 2 C", "atoms_like_it_with_itself": 1, "bond_lengths_ang": {"H": [1.08], "C": [1.32, 1.51]}, "height_over_the_clean_face's_outermost_heavy_atom_ang": 2.3, "binding_energy_eV": {"r²SCAN": 288.77, "HSE06": 288.85, "PBEsol": 288.84}, "shifts": [{"from": "free C4F6's C bonded to 2 C and F", "eV": {"r²SCAN": -5.4, "HSE06": -5.48, "PBEsol": -5.26}, "initial-state_part_in_r²SCAN_eV": -4.05, "final-state_part_in_r²SCAN_eV": -1.35}], "in_r²SCAN": {"bader_charge_without_and_with_the_hole_e": [0.24, -1.2], "species'_gain_of_bader_electrons_with_the_hole": 0.28, "correction_for_the_hole's_images_already_included_eV": 3.79}}, {"line": "N 1s", "atom": "N8", "which_is": "surface N bonded to H and Al, and to C of the species", "atoms_like_it_with_itself": 2, "bond_lengths_ang": {"H": [1.04], "Al": [1.86], "species C": [1.37]}, "hydrogen_bonds": ["accepted from N, 2.28 Å from the H", "donated to N, 2.00 Å from the H", "accepted from N, 2.27 Å from the H"], "height_over_the_clean_face's_outermost_heavy_atom_ang": 0.0, "binding_energy_eV": {"r²SCAN": 401.82, "HSE06": 401.83, "PBEsol": 401.9}, "shifts": [{"from": "the substrate's own line", "eV": {"r²SCAN": 1.12, "HSE06": 1.07, "PBEsol": 1.05}, "initial-state_part_in_r²SCAN_eV": 0.3, "final-state_part_in_r²SCAN_eV": 0.82}], "in_r²SCAN": {"bader_charge_without_and_with_the_hole_e": [-1.62, -1.39], "range_of_the_like_atoms'_initial-state_shifts_from_this_one_eV": [0.0, 0.09], "correction_for_the_hole's_images_already_included_eV": 3.41}}, {"line": "N 1s", "atom": "N9", "which_is": "surface N bonded to 3 H and Al", "atoms_like_it_with_itself": 1, "bond_lengths_ang": {"H": [1.01, 1.02, 1.13], "Al": [1.89]}, "hydrogen_bonds": ["donated to N, 2.01 Å from the H", "donated to N, 2.27 Å from the H", "donated to F, 2.13 Å from the H", "donated to F, 1.31 Å from the H"], "height_over_the_clean_face's_outermost_heavy_atom_ang": 0.0, "binding_energy_eV": {"r²SCAN": 402.5, "HSE06": 402.51, "PBEsol": 402.43}, "shifts": [{"from": "the substrate's own line", "eV": {"r²SCAN": 1.8, "HSE06": 1.75, "PBEsol": 1.58}, "initial-state_part_in_r²SCAN_eV": 0.62, "final-state_part_in_r²SCAN_eV": 1.18}], "in_r²SCAN": {"bader_charge_without_and_with_the_hole_e": [-1.55, -1.42], "correction_for_the_hole's_images_already_included_eV": 3.39}}], "agreement_of_the_functionals": {"shifts_whose_sign_they_agree_on": 9, "shifts_whose_sign_they_disagree_on": 0, "their_mean_span": "0.15 eV, or 4% of the shifts' mean size"}, "clean_face's_top_atoms'_binding_energies_in_r²SCAN_eV": ["N bonded to 2 H and Al, 0.0 Å deep: 401.50", "N bonded to 3 H and Al, 0.0 Å deep: 403.39", "N bonded to 4 Al, 2.5 Å deep: 400.50"], "structure": {"about": "In Å, with z along the outward normal. The atoms with lines are numbered, and the rest of the species and the slab's nearest atoms follow.", "cell_ang": [[10.752, 0.0, 0.0], [-5.376, 9.311, 0.0], [0.0, 0.0, 25.0]], "atoms": ["C1 0.00 0.00 0.00", "F2 4.23 -1.00 0.64", "C3 0.01 -1.60 0.07", "F4 -1.08 0.44 0.77", "F5 1.74 -3.71 2.60", "C6 0.85 -3.23 1.77", "C7 1.00 -2.10 1.09", "N8 0.03 0.64 -1.21", "N9 2.70 -0.81 -1.25", "H 1.93 -1.57 1.27", "F 1.08 0.46 0.79", "F -1.29 -1.94 0.65", "F -0.18 -4.05 1.71", "H 2.21 0.03 -0.97", "H 1.99 -1.53 -1.06", "H 0.09 1.65 -0.99", "H 3.47 -0.92 -0.42", "N 0.12 -2.26 -1.17", "H 5.06 -1.89 -0.49", "H -2.23 -1.24 -0.63", "Al 0.05 0.69 -3.06", "H 5.13 0.16 -0.50", "Al 2.79 -0.81 -3.13", "H 0.24 -3.26 -0.96", "H -1.81 1.92 -0.76", "H -1.71 -3.59 -0.82", "H 2.02 2.03 -0.69", "H 2.11 -3.58 -0.68", "H -0.58 -5.23 -0.60", "N 5.45 -2.47 -1.24", "H -3.20 0.07 -0.88", "N -2.94 -0.85 -1.24", "H 3.67 1.81 -0.94", "N 5.31 0.86 -1.21", "H 3.74 -3.47 -0.94", "H -3.30 -3.61 -0.70", "N 1.85 -2.36 -3.68"]}, "run_times": ["the ground state of a slab in VASP, in PBEsol and then r²SCAN and then HSE06, with its answer to a field (154 atoms): 810 s on 16 vCPUs (AMD EPYC).", "a core hole of a slab in VASP, in PBEsol and then r²SCAN and then HSE06, 9 runs (154 atoms): 422 to 809 s each on 16 vCPUs (AMD EPYC, Intel Xeon)."]}